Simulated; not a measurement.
{"material": "amorphous Ta₄₉Zr₂₉Hf₂₂ oxide", "family": "amorphous high-κ oxides", "design": {"base": "Ta", "second": "Zr", "second_percent": 29, "third": "Hf", "third_percent": 22, "fourth": null, "fourth_percent": 0, "nitrogen": 0}, "nominal_atomic_percent": {"Hf": 6.78, "O": 69.18, "Ta": 15.1, "Zr": 8.94}, "method": "One cell of this glass, which learned potentials quenched from the melt and DFT then relaxed. One cell's values scatter about the glass's. Springs kept the hot anions from pairing. So fast a quench leaves more disorder than a real glass has, and the composition may really crystallise or unmix. VASP then calculated the cells in r²SCAN+rVV10 at one k-point, without spin. A cell counts as relaxed if no force is over 0.15 eV/Å. A learned potential proposes how the ions follow a strain or a field, and directions in which it slides are pinned. That can leave one cell's modulus a fifth too high. The moduli are Voigt's averages, an upper bound. Neighbours are counted within 1.32 times the cation's usual distance to its three nearest anions, and their means are over the cations. The mean bond length averages each kind of bond's median. The formation energy is from the elements' crystals and molecules, whose runs had their own cutoff and k-meshes, with no correction. The electrons' responses are plain r²SCAN's. The spectrum is of independent electrons on a finer mesh, with the empty bands raised by HSE06's shift. Tauc's line is fitted where α is 30,000 to 200,000 per cm, and no gap is given where it ends well below the cells' lowest transitions. The index is at 633 nm, from ε∞ in a finite field, with that spectrum's dispersion.", "check_against_measurements": {"summary": "Against measurements on dense films and bulk glasses of oxides and oxynitrides, this method's mean error, and its root-mean-square error in a change, were: density 1% low and 5% (45 cases); Young's modulus 18% low and 21% (29 cases); index 1% high and 3% (34 cases); dielectric constant κ 3% low and 37% (76 cases); Tauc gap 13% low and 23% (31 cases, and 1 with no value). Over amorphous materials of all sorts, they were 1% high and 2% for 50 bond lengths, and 1% high and 13% for 53 coordination numbers. No formation energy or thermal conductivity was compared.", "properties": {"density": {"bar": "met", "least_change_taken_as_resolved": "12%"}, "Young's modulus": {"bar": "missed, with an error in a change of 21% (23% among films), against a bar of 11% and 64% for predicting no change", "least_change_taken_as_resolved": "26%"}, "refractive index": {"bar": "missed, with an error in a change of 4.1% among films, against a bar of 3.5% and 19% for predicting no change", "least_change_taken_as_resolved": "7%"}, "dielectric constant κ": {"bar": "missed, with an error in a change of 37% (45% among films), against a bar of 15% and 90% for predicting no change", "least_change_taken_as_resolved": "57%"}, "Tauc gap": {"bar": "missed, with an error in a change of 23%, against a bar of 9% and 39% for predicting no change", "least_change_taken_as_resolved": "26%"}, "mean bond length": {"bar": "missed, with an error in a change of 2.7% among films, against a bar of 2% and 22% for predicting no change", "least_change_taken_as_resolved": "4%"}, "mean coordination number": {"bar": "missed, with an error in a change of 13% (15% among films), against a bar of 10% and 69% for predicting no change", "least_change_taken_as_resolved": "17%"}}}, "atoms_in_the_cell": {"Hf": 7, "O": 72, "Ta": 16, "Zr": 9}, "density_g_per_cm3": 7.626, "youngs_modulus_gpa": 121.867, "mean_coordination": 6.25, "mean_bond_length_angstrom": 2.063, "formation_energy_ev_per_atom": -3.343, "static_dielectric_constant": 18.933, "refractive_index": 2.134, "tauc_gap_ev": 4.818, "bulk_modulus_gpa": 108.541, "shear_modulus_gpa": 46.412, "electronic_dielectric_constant": 4.386, "hse06_gap_between_levels_at_gamma_ev": 4.526, "failures": [], "structure_from_the_learned_potential": {"cubic_cell_side_angstrom": 11.045, "positions_angstrom": {"Hf": [[7.487, 1.72, 7.68], [8.537, 4.594, 10.139], [2.272, 7.422, 0.905], [9.685, 6.548, 7.008], [9.818, 8.015, 10.776], [4.707, 9.723, 0.285], [8.365, 10.743, 10.811]], "O": [[3.833, 6.586, 4.139], [1.528, 5.593, 5.215], [5.118, 1.567, 6.158], [6.478, 4.931, 10.138], [1.141, 10.015, 8.009], [6.0, 2.154, 8.886], [6.41, 10.961, 7.681], [0.988, 1.402, 9.835], [5.567, 7.833, 0.289], [9.322, 9.629, 1.205], [8.99, 0.49, 8.61], [10.854, 2.855, 2.04], [4.86, 9.497, 9.223], [9.484, 10.374, 6.138], [5.633, 1.995, 3.182], [7.961, 8.869, 9.956], [1.393, 10.765, 2.057], [8.505, 1.714, 5.881], [4.864, 10.437, 3.877], [9.527, 1.401, 11.024], [3.729, 10.756, 7.545], [3.548, 2.092, 8.635], [8.486, 2.401, 3.539], [4.327, 4.273, 5.038], [2.897, 8.847, 10.632], [6.648, 7.657, 3.764], [3.059, 9.501, 5.219], [6.44, 9.6, 1.789], [10.052, 5.904, 10.558], [5.9, 5.913, 2.136], [6.184, 9.016, 6.168], [4.643, 0.381, 1.578], [3.598, 6.0, 0.33], [7.646, 0.86, 1.504], [7.594, 10.852, 4.231], [0.283, 5.231, 7.686], [8.319, 7.144, 0.985], [10.803, 2.106, 4.724], [2.325, 2.968, 6.483], [1.831, 5.949, 2.347], [3.972, 4.08, 2.466], [10.881, 2.452, 7.468], [10.249, 9.888, 9.982], [3.553, 8.896, 2.012], [4.382, 2.845, 0.313], [3.58, 0.361, 10.375], [9.569, 9.293, 3.848], [7.014, 3.583, 6.653], [4.538, 4.425, 7.852], [9.637, 4.51, 5.704], [0.472, 10.95, 4.287], [10.084, 0.587, 2.611], [1.418, 6.757, 10.211], [2.87, 1.072, 3.539], [1.648, 3.364, 3.879], [6.109, 6.198, 6.072], [8.353, 5.6, 8.28], [0.302, 8.187, 1.199], [5.781, 7.17, 8.513], [2.175, 2.076, 1.322], [10.316, 7.635, 8.761], [8.445, 8.351, 7.271], [10.519, 3.658, 10.034], [8.812, 6.9, 5.25], [2.036, 3.998, 9.925], [2.81, 7.706, 7.267], [8.244, 3.788, 0.942], [1.401, 8.639, 3.542], [8.512, 2.93, 8.953], [0.071, 7.957, 6.327], [6.981, 4.584, 4.089], [6.298, 11.009, 10.401]], "Ta": [[0.901, 1.577, 3.057], [6.725, 7.638, 1.71], [5.685, 6.007, 4.336], [10.832, 9.628, 2.501], [8.148, 3.548, 5.106], [6.367, 0.258, 2.828], [4.933, 0.599, 8.96], [0.62, 5.231, 9.55], [2.655, 5.023, 3.676], [10.321, 1.931, 9.144], [2.838, 10.031, 3.367], [9.089, 2.315, 1.67], [3.977, 2.127, 2.144], [2.631, 2.19, 10.288], [9.563, 0.476, 4.672], [4.145, 3.165, 6.558]], "Zr": [[2.806, 9.152, 8.59], [8.059, 8.668, 5.229], [1.831, 7.707, 5.554], [10.311, 9.538, 7.976], [0.566, 3.656, 5.901], [6.69, 8.846, 8.362], [5.034, 4.86, 0.589], [6.271, 5.389, 8.011], [4.913, 10.53, 5.926]]}}, "structure_relaxed_by_dft": {"cubic_cell_side_angstrom": 11.003, "positions_angstrom": {"Hf": [[7.45, 1.709, 7.653], [8.531, 4.594, 10.106], [2.272, 7.402, 0.912], [9.661, 6.497, 6.955], [9.789, 7.97, 10.736], [4.702, 9.699, 0.288], [8.332, 10.696, 10.766]], "O": [[3.789, 6.588, 4.154], [1.496, 5.563, 5.191], [5.077, 1.549, 6.087], [6.465, 4.903, 10.092], [1.15, 9.956, 7.986], [5.897, 2.208, 8.751], [6.371, 10.926, 7.636], [0.967, 1.392, 9.837], [5.538, 7.793, 0.272], [9.26, 9.56, 1.205], [8.933, 0.462, 8.587], [10.814, 2.851, 2.008], [4.844, 9.462, 9.197], [9.497, 10.36, 6.133], [5.637, 2.003, 3.196], [7.937, 8.841, 9.903], [1.392, 10.727, 2.032], [8.45, 1.715, 5.864], [4.857, 10.381, 3.857], [9.498, 1.383, 10.983], [3.696, 10.699, 7.532], [3.485, 2.092, 8.592], [8.459, 2.386, 3.529], [4.296, 4.27, 5.043], [2.894, 8.858, 10.63], [6.629, 7.631, 3.742], [3.038, 9.472, 5.201], [6.43, 9.566, 1.769], [10.077, 5.867, 10.572], [5.861, 5.909, 2.134], [6.149, 8.969, 6.143], [4.641, 0.391, 1.584], [3.59, 5.993, 0.322], [7.608, 0.856, 1.486], [7.572, 10.803, 4.226], [0.312, 5.207, 7.63], [8.28, 7.054, 0.915], [10.758, 2.097, 4.702], [2.323, 2.938, 6.444], [1.822, 5.923, 2.335], [3.978, 4.09, 2.467], [10.826, 2.422, 7.427], [10.231, 9.843, 9.954], [3.562, 8.847, 2.013], [4.372, 2.832, 0.328], [3.569, 0.378, 10.357], [9.535, 9.263, 3.845], [6.947, 3.574, 6.633], [4.458, 4.485, 7.839], [9.59, 4.494, 5.714], [0.492, 10.91, 4.258], [10.038, 0.58, 2.593], [1.459, 6.796, 10.132], [2.874, 1.067, 3.531], [1.66, 3.331, 3.854], [6.117, 6.189, 6.054], [8.34, 5.564, 8.256], [0.306, 8.148, 1.189], [5.769, 7.147, 8.497], [2.171, 2.076, 1.329], [10.272, 7.563, 8.734], [8.427, 8.309, 7.219], [10.48, 3.664, 9.927], [8.798, 6.849, 5.188], [2.028, 4.007, 9.947], [2.816, 7.64, 7.238], [8.195, 3.78, 0.941], [1.388, 8.604, 3.514], [8.445, 2.89, 8.961], [0.076, 7.915, 6.31], [6.931, 4.561, 4.063], [6.272, 0.006, 10.341]], "Ta": [[0.9, 1.583, 3.033], [6.714, 7.608, 1.681], [5.648, 5.988, 4.327], [10.796, 9.586, 2.488], [8.101, 3.539, 5.091], [6.35, 0.258, 2.826], [4.883, 0.613, 8.916], [0.641, 5.254, 9.501], [2.642, 5.0, 3.675], [10.27, 1.903, 9.114], [2.838, 10.0, 3.35], [9.042, 2.301, 1.659], [3.983, 2.141, 2.165], [2.598, 2.196, 10.28], [9.536, 0.472, 4.655], [4.135, 3.15, 6.587]], "Zr": [[2.796, 9.068, 8.581], [8.019, 8.606, 5.189], [1.84, 7.662, 5.526], [10.277, 9.481, 7.944], [0.56, 3.638, 5.895], [6.672, 8.822, 8.31], [5.026, 4.845, 0.578], [6.238, 5.361, 7.998], [4.878, 10.488, 5.906]]}}, "run_times": ["melt and quench on the learned potential PET-MAD-S 1.6 (with VASP's single points, to correct its pressure), 6 runs (97 to 104 atoms): 4,210 to 5,833 s each on 4 vCPUs (Intel Xeon).", "r²SCAN+rVV10 relaxation in VASP, 6 runs (97 to 104 atoms): 394 to 1,494 s each on 16 vCPUs (AMD EPYC, Intel Xeon).", "r²SCAN response to a field in VASP, 4 runs (97 to 104 atoms): 1,413 to 1,830 s each on 16 vCPUs (AMD EPYC, Intel Xeon).", "r²SCAN+rVV10 force constants in VASP, 4 runs (97 to 104 atoms): 491 to 593 s each on 16 vCPUs (AMD EPYC).", "r²SCAN+rVV10 elastic constants in VASP, 6 runs (97 to 104 atoms): 742 to 1,166 s each on 16 vCPUs (AMD EPYC, Intel Xeon).", "HSE06 levels in VASP, 4 runs (97 to 104 atoms): 199 to 462 s each on 16 vCPUs (AMD EPYC, Intel Xeon).", "r²SCAN optical spectrum in VASP, 4 runs (97 to 104 atoms): 462 to 603 s each on 16 vCPUs (AMD EPYC, Intel Xeon)."]}